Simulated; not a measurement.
{"material": "amorphous SiO₂/largely crystalline HfO₂ with an oxide layer of Tb", "family": "dipole layers between amorphous silica and largely crystalline hafnia", "design": {"dopant": "Tb", "codopant": null, "share": 50}, "added_cations_1e14_per_cm2": {"Tb": 7.26}, "method": "Learned potentials made this structure. NEP89 quenched the two films, and PET-MAD relaxed them, and then, with every mass set to 25 u, melted the middle of the stack at 5000 K, held it at 3200 K for 4.5 ps, cooled it to 1400 K in 9 ps and then to 100 K, and relaxed it. r²SCAN in our DFT code at 500 eV (PAW, Γ point, dipole correction) then relaxed it for up to 12 steps, towards 0.12 eV/Å. Atoms tagged 0 stayed where the potentials put them, and those tagged 2 moved as one body. The undoped stacks' and crystalline oxides' values were calculated beforehand in our DFT code, with the same PAW files. A threshold shift is the vacuum step of a blank, which is the same stack with a layer of HfO₂, less this stack's. The learned potential is poor for open 4f shells, so it melted Y in place of Tb, and only the DFT relaxation tells the two apart. There Tb is trivalent, with its 4f electrons held in the core, so their levels are left out of the gap.", "check_against_measurements": "This method missed its check: for six elements, differences between mean shifts were 0.32 V off, where 0.25 was allowed and predicting no change gives 0.44. That supports a large change's direction, and not its size. The other quantities are unchecked. No measured shift was compared for Tb.", "limits": "There is no silicon channel, gate metal or fixed charge, and the layer was put at the interface by hand. The potentials have no explicit long-range electrostatics. PET-MAD's energies favour large dipoles more than r²SCAN's do, so it probably exaggerates differences between layers. The slab's free faces can set its gap. The melt's height is fixed by an assumed volume for each oxide, which the added thickness mostly repeats.", "note": "This is one small glass. Its step scatters from glass to glass by 0.6 to 1.2 V, depending on the layer, so only the mean of many is a prediction. A state's shares are as our DFT code divides it among the atoms, and another division would give other shares.", "caution": "Some of these results are doubtful; see the notes after them.", "zero_of_the_shifts": "The blank only adds HfO₂ to HfO₂, which should shift nothing, yet its vacuum step lies 0.26 ± 0.05 V from that of the stack with no layer, for an unknown cause. So the zero of these shifts is unsure by about that much, and those from the blank were mostly more negative than the measured ones.", "threshold_shift_of_all_cells_V": {"mean": -0.387, "standard_error": 0.08, "cells": 128, "mean_from_the_stack_with_no_layer": -0.123}, "r2SCAN": {"vacuum_step_hafnia_less_silica_eV": -1.323, "slab_gap_eV": 3.8, "highest_filled_state_shares": {"O": 0.94, "Si": 0.04, "Hf": 0.0, "Tb": 0.02}, "lowest_empty_state_shares": {"O": 0.48, "Si": 0.0, "Hf": 0.49, "Tb": 0.03}, "threshold_shift_V": -0.295, "largest_force_left_eV_per_angstrom": 0.063, "dopants": {"Tb": {"effective_coordination_number": 5.52, "oxygen_bond_angstrom": 2.29, "share_of_its_oxygens_on_Si": 0.64, "share_of_its_oxygens_on_Hf": 0.36}}, "Si_O_Si_bridges": 39, "oxygens_on_one_Si": 18, "O_O_bonds": 0}, "structure_from_the_learned_potentials": {"cell_angstrom": [10.5, 10.5, 29.0], "elements": "O O O O O O Si Si O Si Si O Si Si O O O Si O O O O O Si O Si O O O O O O Si O O Si Si Si O Si O O O O Si O O O Si O O Si Si Si O Si O O O Si O Si O O O Si O O O Si O O O Hf O Hf O O Hf O O O O O Hf Hf O O O O O O Hf O Hf O O O O Hf O O O O O O Hf Hf Hf Hf O O Hf O O O Hf Hf O O O Hf O O O Hf Hf Hf O Hf O O O Hf Hf O O Hf O O O O O Hf Tb Tb O O Tb Tb O O O Tb Tb O O O Tb Tb O O O O", "tags": "01001011010111000000111110000110010111011001010100001110001000111111111121122112221212221211211211112221111212112222212221212222212112111211211111111111111111111111", "positions_angstrom": [[6.141, 8.973, 7.355], [7.72, 5.023, 12.965], [9.391, 1.949, 9.114], [10.166, 5.298, 6.308], [0.834, 7.84, 10.044], [6.963, 2.756, 8.467], [8.34, 3.188, 9.231], [1.01, 3.716, 11.795], [1.742, 6.793, 5.536], [4.696, 8.744, 10.496], [8.683, 5.002, 6.915], [10.014, 4.348, 11.79], [8.521, 3.839, 12.183], [4.649, 1.915, 12.412], [5.403, 3.307, 6.509], [3.148, 7.397, 7.713], [1.824, 9.548, 8.038], [3.17, 6.574, 6.309], [3.683, 3.306, 8.487], [4.172, 9.455, 9.104], [6.283, 9.015, 10.828], [2.007, 4.666, 12.678], [6.902, 7.545, 12.805], [3.3, 3.359, 10.075], [4.457, 7.132, 10.186], [0.199, 6.823, 6.059], [8.494, 9.266, 6.631], [4.538, 7.1, 5.58], [6.724, 8.22, 5.059], [0.385, 7.064, 12.556], [2.315, 7.879, 13.975], [7.877, 6.436, 6.693], [0.592, 8.653, 8.625], [0.808, 6.011, 14.97], [10.077, 9.801, 9.108], [9.039, 0.432, 9.601], [0.066, 8.248, 11.451], [7.557, 8.758, 11.867], [7.638, 0.006, 8.869], [6.54, 6.003, 12.458], [8.961, 0.542, 11.159], [3.407, 5.007, 6.56], [8.854, 4.558, 8.488], [0.716, 9.565, 12.145], [5.357, 8.448, 5.998], [8.577, 2.643, 13.313], [4.016, 9.436, 6.34], [3.822, 2.13, 10.982], [8.147, 7.855, 5.849], [7.968, 3.675, 6.229], [6.979, 1.038, 6.521], [7.304, 10.127, 7.342], [0.759, 7.436, 14.133], [5.163, 5.713, 9.94], [5.807, 2.993, 12.557], [4.506, 4.257, 7.476], [0.11, 7.644, 7.461], [5.345, 5.358, 8.389], [5.125, 5.732, 13.204], [3.329, 9.028, 7.788], [9.567, 7.525, 5.081], [6.842, 2.643, 6.857], [7.913, 3.413, 10.765], [4.878, 0.336, 12.634], [3.688, 8.725, 11.769], [7.926, 2.169, 14.783], [4.026, 4.748, 10.612], [0.886, 2.338, 12.632], [6.494, 5.775, 10.834], [10.42, 5.569, 16.256], [3.686, 2.285, 13.749], [1.702, 3.553, 10.316], [10.323, 3.518, 23.939], [9.121, 8.33, 16.603], [0.319, 9.252, 17.413], [10.322, 10.208, 22.414], [5.072, 9.09, 22.126], [6.793, 5.317, 20.338], [4.998, 5.992, 19.567], [5.071, 6.368, 21.927], [5.072, 3.838, 22.117], [6.82, 3.519, 23.936], [3.867, 2.481, 19.204], [8.572, 9.093, 22.121], [5.119, 1.053, 19.831], [6.822, 4.957, 22.407], [10.324, 6.324, 23.879], [10.32, 1.075, 23.89], [6.813, 2.197, 19.34], [1.571, 9.088, 22.122], [10.283, 5.24, 20.182], [2.091, 7.844, 19.553], [1.571, 7.616, 23.51], [10.476, 3.93, 16.296], [3.567, 3.984, 17.423], [8.573, 3.843, 22.125], [5.702, 7.725, 19.13], [2.324, 2.465, 16.569], [8.976, 2.288, 17.868], [6.767, 9.19, 18.363], [5.079, 1.117, 21.93], [8.572, 6.371, 21.924], [3.319, 8.764, 23.941], [6.874, 10.295, 20.234], [1.743, 3.782, 18.81], [1.733, 0.774, 18.349], [6.972, 3.348, 17.664], [1.572, 2.369, 23.515], [8.48, 6.183, 19.768], [5.071, 7.617, 23.513], [8.378, 4.752, 18.364], [1.303, 0.717, 14.73], [10.324, 4.955, 22.407], [3.322, 6.322, 23.883], [1.576, 6.366, 21.925], [10.32, 8.766, 23.938], [3.322, 10.202, 22.412], [1.208, 9.499, 19.171], [6.821, 6.325, 23.882], [6.822, 8.766, 23.939], [8.573, 1.123, 21.93], [1.976, 1.992, 19.942], [1.574, 3.836, 22.121], [3.338, 5.895, 18.141], [3.323, 3.516, 23.938], [3.323, 4.954, 22.408], [8.571, 7.621, 23.509], [5.073, 2.371, 23.512], [3.324, 1.074, 23.882], [8.661, 1.075, 19.62], [1.568, 1.116, 21.932], [8.455, 7.748, 18.583], [5.569, 4.727, 18.086], [6.822, 10.209, 22.414], [10.199, 3.806, 18.445], [10.236, 10.191, 20.281], [0.47, 5.892, 17.778], [8.572, 2.37, 23.516], [3.202, 0.157, 20.307], [10.41, 2.339, 19.905], [6.826, 1.076, 23.89], [7.532, 3.492, 15.667], [3.36, 5.106, 20.424], [1.779, 5.94, 19.478], [5.346, 3.723, 14.545], [3.799, 0.867, 16.649], [9.071, 1.114, 15.199], [5.186, 10.465, 18.134], [3.192, 6.52, 12.396], [9.917, 0.602, 13.053], [7.864, 9.811, 13.045], [4.119, 9.928, 15.162], [6.508, 1.417, 14.735], [6.149, 9.852, 14.391], [0.262, 0.947, 16.555], [5.141, 2.667, 16.75], [8.94, 8.229, 11.188], [3.532, 4.528, 15.505], [1.895, 3.244, 14.558], [2.792, 10.062, 13.4], [9.048, 6.407, 16.161], [8.48, 10.312, 18.117], [7.203, 8.888, 16.311], [10.228, 8.47, 14.843]]}, "structure_after_r2SCAN": {"cell_angstrom": [10.5, 10.5, 29.0], "elements": "O O O O O O Si Si O Si Si O Si Si O O O Si O O O O O Si O Si O O O O O O Si O O Si Si Si O Si O O O O Si O O O Si O O Si Si Si O Si O O O Si O Si O O O Si O O O Si O O O Hf O Hf O O Hf O O O O O Hf Hf O O O O O O Hf O Hf O O O O Hf O O O O O O Hf Hf Hf Hf O O Hf O O O Hf Hf O O O Hf O O O Hf Hf Hf O Hf O O O Hf Hf O O Hf O O O O O Hf Tb Tb O O Tb Tb O O O Tb Tb O O O Tb Tb O O O O", "tags": "01001011010111000000111110000110010111011001010100001110001000111111111121122112221212221211211211112221111212112222212221212222212112111211211111111111111111111111", "positions_angstrom": [[6.141, 8.973, 7.355], [7.669, 4.995, 12.964], [9.391, 1.949, 9.114], [10.166, 5.298, 6.308], [0.831, 7.819, 10.026], [6.963, 2.756, 8.467], [8.337, 3.186, 9.227], [0.963, 3.694, 11.745], [1.742, 6.793, 5.536], [4.685, 8.741, 10.49], [8.683, 5.002, 6.915], [9.967, 4.33, 11.783], [8.476, 3.818, 12.173], [4.594, 1.906, 12.374], [5.403, 3.307, 6.509], [3.148, 7.397, 7.713], [1.824, 9.548, 8.038], [3.17, 6.574, 6.309], [3.683, 3.306, 8.487], [4.172, 9.455, 9.104], [6.273, 8.997, 10.809], [1.965, 4.641, 12.623], [6.897, 7.526, 12.779], [3.248, 3.367, 10.054], [4.442, 7.129, 10.177], [0.199, 6.823, 6.059], [8.494, 9.266, 6.631], [4.538, 7.1, 5.58], [6.724, 8.22, 5.059], [0.353, 7.029, 12.512], [2.265, 7.875, 13.934], [7.877, 6.436, 6.693], [0.592, 8.653, 8.625], [0.755, 5.991, 14.918], [10.077, 9.801, 9.108], [9.035, 0.431, 9.594], [0.039, 8.22, 11.418], [7.546, 8.742, 11.838], [7.638, 0.006, 8.869], [6.508, 5.992, 12.443], [8.914, 0.526, 11.145], [3.407, 5.007, 6.56], [8.854, 4.558, 8.488], [0.678, 9.536, 12.112], [5.357, 8.448, 5.998], [8.51, 2.612, 13.292], [4.016, 9.436, 6.34], [3.737, 2.131, 10.967], [8.147, 7.855, 5.849], [7.968, 3.675, 6.229], [6.979, 1.038, 6.521], [7.304, 10.127, 7.342], [0.717, 7.422, 14.085], [5.136, 5.707, 9.935], [5.735, 3.001, 12.503], [4.506, 4.257, 7.476], [0.11, 7.644, 7.461], [5.345, 5.358, 8.389], [5.085, 5.744, 13.177], [3.329, 9.028, 7.788], [9.567, 7.525, 5.081], [6.842, 2.643, 6.857], [7.876, 3.402, 10.751], [4.839, 0.33, 12.563], [3.662, 8.714, 11.748], [7.844, 2.137, 14.751], [3.977, 4.757, 10.593], [0.845, 2.304, 12.56], [6.466, 5.752, 10.826], [10.35, 5.548, 16.19], [3.641, 2.243, 13.731], [1.644, 3.564, 10.258], [10.238, 3.515, 23.873], [9.056, 8.324, 16.532], [0.238, 9.258, 17.354], [10.236, 10.206, 22.348], [4.986, 9.088, 22.061], [6.701, 5.306, 20.278], [4.911, 5.991, 19.496], [4.986, 6.366, 21.862], [4.987, 3.836, 22.052], [6.734, 3.516, 23.871], [3.78, 2.464, 19.147], [8.486, 9.091, 22.055], [5.027, 1.032, 19.763], [6.736, 4.954, 22.342], [10.239, 6.322, 23.813], [10.234, 1.072, 23.825], [6.716, 2.194, 19.293], [1.485, 9.086, 22.056], [10.183, 5.252, 20.116], [1.992, 7.828, 19.49], [1.485, 7.614, 23.445], [10.385, 3.911, 16.237], [3.488, 3.972, 17.374], [8.487, 3.841, 22.059], [5.66, 7.718, 19.097], [2.237, 2.465, 16.542], [8.872, 2.295, 17.824], [6.703, 9.18, 18.298], [4.994, 1.115, 21.864], [8.486, 6.368, 21.859], [3.233, 8.762, 23.875], [6.794, 10.287, 20.171], [1.65, 3.771, 18.774], [1.665, 0.756, 18.304], [6.879, 3.341, 17.623], [1.486, 2.367, 23.45], [8.373, 6.185, 19.7], [4.986, 7.615, 23.448], [8.284, 4.756, 18.308], [1.234, 0.737, 14.696], [10.238, 4.952, 22.342], [3.237, 6.319, 23.817], [1.491, 6.363, 21.859], [10.234, 8.763, 23.872], [3.236, 10.2, 22.347], [1.127, 9.486, 19.11], [6.735, 6.322, 23.816], [6.736, 8.764, 23.874], [8.487, 1.12, 21.864], [1.884, 1.984, 19.881], [1.488, 3.834, 22.055], [3.252, 5.888, 18.088], [3.237, 3.513, 23.872], [3.237, 4.952, 22.342], [8.485, 7.618, 23.444], [4.988, 2.368, 23.446], [3.239, 1.071, 23.816], [8.564, 1.071, 19.565], [1.482, 1.114, 21.867], [8.394, 7.746, 18.512], [5.482, 4.727, 18.022], [6.736, 10.206, 22.349], [10.101, 3.811, 18.397], [10.16, 10.181, 20.212], [0.398, 5.866, 17.711], [8.487, 2.368, 23.45], [3.127, 0.133, 20.25], [10.317, 2.336, 19.849], [6.741, 1.073, 23.824], [7.46, 3.463, 15.628], [3.281, 5.1, 20.362], [1.695, 5.924, 19.426], [5.298, 3.73, 14.509], [3.724, 0.85, 16.569], [8.97, 1.068, 15.179], [5.114, 10.447, 18.066], [3.143, 6.517, 12.341], [9.87, 0.573, 13.052], [7.848, 9.783, 13.024], [4.038, 9.889, 15.085], [6.421, 1.398, 14.689], [6.09, 9.806, 14.345], [0.184, 0.976, 16.539], [5.069, 2.65, 16.709], [8.918, 8.203, 11.147], [3.462, 4.517, 15.462], [1.82, 3.231, 14.51], [2.735, 10.081, 13.338], [8.986, 6.402, 16.099], [8.41, 10.317, 18.061], [7.131, 8.876, 16.258], [10.173, 8.456, 14.774]]}, "notes_on_the_results": {"known_limit": "Where our DFT code holds a lanthanide's 4f shell in the core, it uses pslibrary's PAW files with an added f projector. That projector was set by agreement with VASP, so a repeat in VASP isn't wholly independent. "}, "run_times": ["melt and quench of 2 cells with the learned potential PET-MAD, 64 runs (164 atoms): 2,140 to 5,360 s each on 4 vCPUs (AMD EPYC, Intel Xeon).", "r²SCAN relaxation in our DFT code, 128 runs (164 atoms): 125 to 1,209 s each on 16 vCPUs (AMD EPYC, Intel Xeon).", "HSE06 single point in our DFT code, 4 runs (164 atoms): 485 to 1,834 s each on 16 vCPUs (AMD EPYC, Intel Xeon)."]}